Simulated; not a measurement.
{"subject": "A step of wet etching: the Ge–O bond of Ge(OH)₃–OSiH₃, attacked in water by HF, with 4 further water molecules", "context": "The cluster is a free molecule that stands for one site of SiGe's oxide, with no lattice to hold it. The etchant is met in dilute HF. Clusters and etchants are crossed systematically, so this needn't be a workable etch, and one step's rate isn't a film's etch rate.", "cluster_smiles": "[OH][Ge:1]([OH])([OH])[O:2][SiH3]", "etchant_smiles": "[FH:3]", "numbered_atoms": "1 is the centre, 2 leaves it, and 3 or an atom like it attacks. Protons on N, O, S and halogens are free to move, so the names are of the starting forms.", "total_charge": 0, "method": {"search": "A learned potential (OrbMol-v2), with a correction for the solvent that we fitted to DFT, searched at random for the complexes, intermediates and saddles, with protons passing directly or by way of the other molecules. It kept only paths on which the named etchant breaks the named bond, though a water may bind the centre too, and which leave the cluster's other bonds whole. So an attack by another of the molecules, on another bond or on a capping group may be faster. Most of that search ran on a quicker network that we taught to copy the potential, which then refined the lowest. All structures are closed shells, so no path by way of radicals, or of the solid's own electrons and holes, was searched.", "structures_and_vibrations": "B3LYP-D4 in PySCF, in a C-PCM continuum of water with SMD's radii (but at least 2 Å for metals), then converged the lowest candidates, followed each saddle downhill to both its ends by relaxations in short steps, and gave the vibrations, by differences of its forces. Its basis is def2-SVP on H to F, and def2-TZVP on heavier atoms without the main groups' f functions, with diffuse functions on N, chalcogens and halogens. Every structure, vibration and energy here is from DFT or beyond. ", "energies": "Final energies are single points by PySCF, in the def2-TZVPD basis with density fitting, in SMD's continuum of water at 25 °C, with SMD18's radii for Br and I and at least 2 Å for each metal. Elements past Kr have def2's scalar-relativistic core potentials, and there is no other relativity, no spin–orbit coupling and no counterpoise correction. The second continuum is C-PCM, with 1.2 times the van der Waals radii (1.32 Å for H, and at least 2.4 Å for metals) and no surface tensions. The values in a vacuum are on the same structures. There most ions with two or more negative charges don't bind their last electrons, which only the basis holds in. CCSD(T) is a composite estimate of its basis limit in a vacuum, with ωB97M-V's solvation energy added: Hartree–Fock in quadruple zeta, MP2's correlation extrapolated from triple and quadruple zeta (both by PySCF), and Psi4's DLPNO-CCSD(T) less its local MP2 in triple zeta, with its normal cut-offs, but for a tight one on pairs and looser ones on triples. The bases are jun-cc-pV(n+d)Z for H, B to F and Al to Cl, cc-pwCVnZ for the d block, and aug-cc-pwCVnZ less its highest diffuse shell for the heavier p block, with core potentials from Cu on. The d block's outer cores and the heavier p block's d shells are correlated, and other cores are frozen. On 14 small reactions of ours, the local approximation was 0.014 eV (0.6% of their mean size) from canonical CCSD(T) on average, and at most 0.04 eV (3%), and bound every complex a little too weakly.", "charges_and_bond_orders": "Charges, Wiberg's bond orders (both in intrinsic atomic orbitals) and frontier levels are ωB97M-V's in SMD. Atoms are numbered by their lines in that point's own structure, and angles are in degrees.", "free_energies": "A free energy adds to each method's energy the zero-point and thermal terms of a rigid rotor and harmonic oscillator, with Grimme's free-rotor entropy for soft modes, at 1 mol/L. Each state is the lowest arrangement that was found for it, with no symmetry number or entropy of conformers, so values are for one bond. Changes of conformer and of hydrogen bonds, the moves of protons away from an intermediate's centre or within the reactants' and products' complexes, and a metal's uptake of water are all taken to be fast.", "barriers_and_rates": "The barrier is the largest rise in free energy along the path, from the separate reactants, their complex, or any intermediate that is reached before that rise's top. B3LYP-D4, with estimated thermal terms, judges which minima off the path are so reached. But where such a minimum seemed deep enough to raise the barrier, and its way in lay within about 30 kJ/mol of that top, ωB97M-V at 25 °C settles it for all methods. Every method's barrier is along the path that is lowest by ωB97M-V, which needn't be its own lowest. Rates are Eyring's, with no tunnelling or recrossing. The continuum is that of pure water at 25 °C at every temperature, which is a rough stand-in for a hot or concentrated bath, and its own entropy is counted in the energy. Bringing molecules together costs a gas's entropy here, so a barrier from the separate reactants probably grows too fast with temperature, by roughly 15 kJ/mol in 100 K, and these rates give no reliable activation energy."}, "known_errors": "These calculations missed their check against measurements, in every method. On 31 measured rates of molecules in water, ωB97M-V's barriers are 13 kJ/mol (17%) off on average, which is over a hundredfold in rate. It orders 49 of 53 clearly different pairs of molecules' rates rightly, but its differences are about as far off as the measured ones are large. Against 19 etch rates of Si, Ge and their compounds, each taken as one site's barrier, it's 27 kJ/mol (30%) off, and orders only 16 of 21 clear pairs rightly, so it doesn't predict selectivities. Its 22 activation energies are 30 kJ/mol (51%) too low on average. No molecule tested an oxidation, fluoride's attack on Si, or any bond of Si or Ge but Si–O, and nothing tested HfO₂, ZrO₂, a low-k film or any III–V compound but AlN. In our own tests, three new searches in place of the one, with an earlier and less thorough way of following them up, moved 102 barriers by 4 kJ/mol (6%) on average, 13 of them by over 10, and by at most 26. Converging and vibrating the structures again in a triple-zeta basis on every atom moved 21 smaller cases' barriers by 1.2 kJ/mol (1.4%) on average, and by at most 4. The forces leave out the grid's response. Adding it, on a finer grid, moved 34 structures' free energies by 0.3 kJ/mol on average (0.4% of a typical barrier), and by at most 3.", "separate_reactants": {"about": "The zero of every level is the cluster alone at 1 mol/L, and the etchant together with its waters at 1 mol/L, each in the continuum.", "cluster": {"centre": "Ge2", "centre's_charge": 1.8, "centre's_neighbours": [{"atoms": "Ge2–O5", "group": "O(Si), which leaves", "length_ang": 1.762, "bond_order": 0.74, "charge": -0.98, "hydrogen_bonds_accepted": 0}, {"atoms": "Ge2–O1", "group": "OH", "length_ang": 1.772, "bond_order": 0.78, "charge": -0.86, "hydrogen_bonds_accepted": 0, "angle_from_the_leaving_atom": 102}, {"atoms": "Ge2–O3", "group": "OH", "length_ang": 1.771, "bond_order": 0.78, "charge": -0.87, "hydrogen_bonds_accepted": 0, "angle_from_the_leaving_atom": 113}, {"atoms": "Ge2–O4", "group": "OH", "length_ang": 1.771, "bond_order": 0.78, "charge": -0.87, "hydrogen_bonds_accepted": 0, "angle_from_the_leaving_atom": 112}], "highest_filled_eV": -11.138, "lowest_empty_eV": 0.47, "imaginary_modes_counted_as_real_per_cm": ["2i"]}, "etchant_with_its_waters": {"molecules": "HF + 4 H₂O", "highest_filled_eV": -11.544, "imaginary_modes_counted_as_real_per_cm": ["13i"]}}, "mechanism": "associative: the centre takes a new group, and the bond breaks afterwards", "lowest_path_found": [{"point": "the reactants' complex", "molecules": "GeSiH₆O₄ + HF + 4 H₂O", "free_energy_at_25_C_kJ_per_mol": {"ωB97M-V": 24.2, "PBE0-D3(BJ)": 20.2, "r²SCAN-D4": 17.9, "LC-ωPBE-D3(BJ)": 26.4, "ωB97M-V in C-PCM": 31.2}, "energy_without_thermal_terms_by_ωB97M-V_kJ_per_mol": -46.3, "centre": "Ge2", "centre's_charge": 1.78, "centre's_neighbours": [{"atoms": "Ge2–O5", "group": "O(Si), which leaves", "length_ang": 1.759, "bond_order": 0.76, "charge": -0.97, "hydrogen_bonds_accepted": 0}, {"atoms": "Ge2–O1", "group": "OH", "length_ang": 1.76, "bond_order": 0.82, "charge": -0.88, "hydrogen_bonds_accepted": 0, "angle_from_the_leaving_atom": 105}, {"atoms": "Ge2–O3", "group": "OH", "length_ang": 1.777, "bond_order": 0.76, "charge": -0.86, "hydrogen_bonds_accepted": 1, "angle_from_the_leaving_atom": 113}, {"atoms": "Ge2–O4", "group": "OH", "length_ang": 1.784, "bond_order": 0.74, "charge": -0.85, "hydrogen_bonds_accepted": 1, "angle_from_the_leaving_atom": 105}]}, {"point": "saddle 1", "what": "Between the two ends of its descents, Ge2–F7 forms.", "unstable_mode_per_cm": "76i", "that_mode_mostly_changes": ["Ge2–F7"], "free_energy_at_25_C_kJ_per_mol": {"ωB97M-V": 38.9, "PBE0-D3(BJ)": 39.1, "r²SCAN-D4": 29.1, "LC-ωPBE-D3(BJ)": 44.4, "ωB97M-V in C-PCM": 38.0}, "energy_without_thermal_terms_by_ωB97M-V_kJ_per_mol": -31.5, "centre": "Ge2", "centre's_charge": 1.78, "centre's_neighbours": [{"atoms": "Ge2–O5", "group": "O(Si), which leaves", "length_ang": 1.772, "bond_order": 0.73, "charge": -0.98, "hydrogen_bonds_accepted": 0}, {"atoms": "Ge2–O1", "group": "OH", "length_ang": 1.774, "bond_order": 0.78, "charge": -0.87, "hydrogen_bonds_accepted": 0, "angle_from_the_leaving_atom": 104}, {"atoms": "Ge2–O3", "group": "OH", "length_ang": 1.779, "bond_order": 0.75, "charge": -0.83, "hydrogen_bonds_accepted": 1, "angle_from_the_leaving_atom": 103}, {"atoms": "Ge2–O4", "group": "OH", "length_ang": 1.785, "bond_order": 0.73, "charge": -0.84, "hydrogen_bonds_accepted": 1, "angle_from_the_leaving_atom": 105}, {"atoms": "Ge2–F7", "group": "F", "length_ang": 2.616, "bond_order": 0.1, "charge": -0.66, "hydrogen_bonds_accepted": 1, "angle_from_the_leaving_atom": 173}]}, {"point": "intermediate 1", "what": "an adduct", "molecules": "GeSiH₆O₄F⁻ + H₃O⁺ + 3 H₂O", "free_energy_at_25_C_kJ_per_mol": {"ωB97M-V": 21.7, "PBE0-D3(BJ)": 23.7, "r²SCAN-D4": 8.0, "LC-ωPBE-D3(BJ)": 28.6, "ωB97M-V in C-PCM": 28.6}, "energy_without_thermal_terms_by_ωB97M-V_kJ_per_mol": -62.8, "centre": "Ge2", "centre's_charge": 1.76, "centre's_neighbours": [{"atoms": "Ge2–O5", "group": "O(Si), which leaves", "length_ang": 1.869, "bond_order": 0.56, "charge": -0.99, "hydrogen_bonds_accepted": 1}, {"atoms": "Ge2–O1", "group": "OH", "length_ang": 1.796, "bond_order": 0.74, "charge": -0.87, "hydrogen_bonds_accepted": 0, "angle_from_the_leaving_atom": 92}, {"atoms": "Ge2–O3", "group": "OH", "length_ang": 1.824, "bond_order": 0.67, "charge": -0.83, "hydrogen_bonds_accepted": 1, "angle_from_the_leaving_atom": 91}, {"atoms": "Ge2–O4", "group": "OH", "length_ang": 1.809, "bond_order": 0.7, "charge": -0.84, "hydrogen_bonds_accepted": 1, "angle_from_the_leaving_atom": 93}, {"atoms": "Ge2–F7", "group": "F", "length_ang": 1.899, "bond_order": 0.45, "charge": -0.62, "hydrogen_bonds_accepted": 1, "angle_from_the_leaving_atom": 178}]}, {"point": "saddle 2", "what": "Between the two ends of its descents, H24 moves from O10 to O5.", "unstable_mode_per_cm": "498i", "that_mode_mostly_changes": ["O10–H24", "O5–H24"], "free_energy_at_25_C_kJ_per_mol": {"ωB97M-V": 23.7, "PBE0-D3(BJ)": 27.2, "r²SCAN-D4": 12.4, "LC-ωPBE-D3(BJ)": 28.8, "ωB97M-V in C-PCM": 26.4}, "energy_without_thermal_terms_by_ωB97M-V_kJ_per_mol": -46.1, "centre": "Ge2", "centre's_charge": 1.77, "centre's_neighbours": [{"atoms": "Ge2–O5", "group": "OH(Si), which leaves", "length_ang": 1.958, "bond_order": 0.44, "charge": -0.89, "hydrogen_bonds_accepted": 0}, {"atoms": "Ge2–O1", "group": "OH", "length_ang": 1.789, "bond_order": 0.74, "charge": -0.86, "hydrogen_bonds_accepted": 0, "angle_from_the_leaving_atom": 87}, {"atoms": "Ge2–O3", "group": "OH", "length_ang": 1.789, "bond_order": 0.75, "charge": -0.87, "hydrogen_bonds_accepted": 0, "angle_from_the_leaving_atom": 88}, {"atoms": "Ge2–O4", "group": "OH", "length_ang": 1.801, "bond_order": 0.71, "charge": -0.84, "hydrogen_bonds_accepted": 1, "angle_from_the_leaving_atom": 91}, {"atoms": "Ge2–F7", "group": "F", "length_ang": 1.869, "bond_order": 0.47, "charge": -0.61, "hydrogen_bonds_accepted": 1, "angle_from_the_leaving_atom": 180}], "other_changing_bonds": [{"atoms": "O5–H24", "length_ang": 1.184, "bond_order": 0.43}, {"atoms": "O10–H24", "length_ang": 1.232, "bond_order": 0.4}]}, {"point": "intermediate 2", "what": "an adduct", "molecules": "GeSiH₇O₄F + 4 H₂O", "free_energy_at_25_C_kJ_per_mol": {"ωB97M-V": 22.6, "PBE0-D3(BJ)": 28.2, "r²SCAN-D4": 15.5, "LC-ωPBE-D3(BJ)": 30.2, "ωB97M-V in C-PCM": 22.3}, "energy_without_thermal_terms_by_ωB97M-V_kJ_per_mol": -53.0, "centre": "Ge2", "centre's_charge": 1.77, "centre's_neighbours": [{"atoms": "Ge2–O5", "group": "OH(Si), which leaves", "length_ang": 2.008, "bond_order": 0.39, "charge": -0.85, "hydrogen_bonds_accepted": 0}, {"atoms": "Ge2–O1", "group": "OH", "length_ang": 1.79, "bond_order": 0.74, "charge": -0.86, "hydrogen_bonds_accepted": 0, "angle_from_the_leaving_atom": 84}, {"atoms": "Ge2–O3", "group": "OH", "length_ang": 1.801, "bond_order": 0.71, "charge": -0.85, "hydrogen_bonds_accepted": 1, "angle_from_the_leaving_atom": 87}, {"atoms": "Ge2–O4", "group": "OH", "length_ang": 1.785, "bond_order": 0.74, "charge": -0.85, "hydrogen_bonds_accepted": 1, "angle_from_the_leaving_atom": 92}, {"atoms": "Ge2–F7", "group": "F", "length_ang": 1.838, "bond_order": 0.52, "charge": -0.64, "hydrogen_bonds_accepted": 0, "angle_from_the_leaving_atom": 177}]}, {"point": "saddle 3", "what": "Between the two ends of its descents, Ge2–O5 breaks.", "unstable_mode_per_cm": "43i", "that_mode_mostly_changes": ["Ge2–O5"], "free_energy_at_25_C_kJ_per_mol": {"ωB97M-V": 29.9, "PBE0-D3(BJ)": 34.6, "r²SCAN-D4": 27.9, "LC-ωPBE-D3(BJ)": 37.3, "ωB97M-V in C-PCM": 26.8}, "energy_without_thermal_terms_by_ωB97M-V_kJ_per_mol": -42.2, "centre": "Ge2", "centre's_charge": 1.82, "centre's_neighbours": [{"atoms": "Ge2–O5", "group": "OH(Si), which leaves", "length_ang": 2.612, "bond_order": 0.11, "charge": -0.89, "hydrogen_bonds_accepted": 0}, {"atoms": "Ge2–O1", "group": "OH", "length_ang": 1.771, "bond_order": 0.77, "charge": -0.85, "hydrogen_bonds_accepted": 0, "angle_from_the_leaving_atom": 80}, {"atoms": "Ge2–O3", "group": "OH", "length_ang": 1.756, "bond_order": 0.8, "charge": -0.85, "hydrogen_bonds_accepted": 1, "angle_from_the_leaving_atom": 84}, {"atoms": "Ge2–O4", "group": "OH", "length_ang": 1.769, "bond_order": 0.79, "charge": -0.86, "hydrogen_bonds_accepted": 0, "angle_from_the_leaving_atom": 75}, {"atoms": "Ge2–F7", "group": "F", "length_ang": 1.781, "bond_order": 0.59, "charge": -0.6, "hydrogen_bonds_accepted": 0, "angle_from_the_leaving_atom": 171}]}, {"point": "the products' complex", "molecules": "GeH₃O₃F + SiH₄O + 4 H₂O", "free_energy_at_25_C_kJ_per_mol": {"ωB97M-V": 22.1, "PBE0-D3(BJ)": 19.5, "r²SCAN-D4": 15.5, "LC-ωPBE-D3(BJ)": 27.2, "ωB97M-V in C-PCM": 21.7}, "energy_without_thermal_terms_by_ωB97M-V_kJ_per_mol": -51.1, "centre": "Ge2", "centre's_charge": 1.83, "centre's_neighbours": [{"atoms": "Ge2–O5", "group": "OH(Si), which leaves", "length_ang": 3.574, "bond_order": 0, "charge": -0.9, "hydrogen_bonds_accepted": 1}, {"atoms": "Ge2–O1", "group": "OH", "length_ang": 1.758, "bond_order": 0.82, "charge": -0.88, "hydrogen_bonds_accepted": 0}, {"atoms": "Ge2–O3", "group": "OH", "length_ang": 1.758, "bond_order": 0.82, "charge": -0.88, "hydrogen_bonds_accepted": 0}, {"atoms": "Ge2–O4", "group": "OH", "length_ang": 1.766, "bond_order": 0.79, "charge": -0.86, "hydrogen_bonds_accepted": 1}, {"atoms": "Ge2–F7", "group": "F", "length_ang": 1.763, "bond_order": 0.62, "charge": -0.58, "hydrogen_bonds_accepted": 0}]}], "barrier": {"at_25_C_kJ_per_mol": {"ωB97M-V": 38.9, "PBE0-D3(BJ)": 39.1, "r²SCAN-D4": 30.4, "LC-ωPBE-D3(BJ)": 44.4, "ωB97M-V in C-PCM": 38.0}, "range_over_the_methods_kJ_per_mol": 14.0, "that_range_as_percent_of_ωB97M-V's_barrier": 36, "by_ωB97M-V_it_runs": "from the separate reactants to saddle 1", "its_parts_by_ωB97M-V_kJ_per_mol": {"energy_in_a_vacuum": -59.7, "the_continuum": 28.2, "zero_point_energy": 10.4, "thermal_enthalpy": -3.5, "minus_T_times_entropy": 63.5}, "the_same_rise_by_the_structures'_B3LYP-D4_kJ_per_mol": 35.1}, "rates": [{"celsius": 25, "barrier_by_ωB97M-V_kJ_per_mol": 38.9, "log10_of_the_rate_per_second_with_1_mol_per_L_of_etchant": {"ωB97M-V": 6.0, "PBE0-D3(BJ)": 6.0, "r²SCAN-D4": 7.5, "LC-ωPBE-D3(BJ)": 5.0, "ωB97M-V in C-PCM": 6.1}, "log10_of_the_dilute_rate_constant_from_the_separate_reactants_by_ωB97M-V_L_per_mol_s": 6.0}, {"celsius": 80, "barrier_by_ωB97M-V_kJ_per_mol": 50.9, "log10_of_the_rate_per_second_with_1_mol_per_L_of_etchant": {"ωB97M-V": 5.3, "PBE0-D3(BJ)": 5.3, "r²SCAN-D4": 6.8, "LC-ωPBE-D3(BJ)": 4.5, "ωB97M-V in C-PCM": 5.5}}], "another_path": {"mechanism": "associative: the centre takes a new group, and the bond breaks afterwards", "points": ["the reactants' complex", "saddle 1", "intermediate 1", {"point": "saddle 4", "what": "Between the two ends of its descents, H25 moves from O8 to O11 and H26 moves from O11 to O3.", "unstable_mode_per_cm": "584i", "that_mode_mostly_changes": ["O3–H26", "O11–H26"], "free_energy_at_25_C_kJ_per_mol": {"ωB97M-V": 29.7, "PBE0-D3(BJ)": 31.0, "r²SCAN-D4": 14.3, "LC-ωPBE-D3(BJ)": 35.2, "ωB97M-V in C-PCM": 33.7}, "energy_without_thermal_terms_by_ωB97M-V_kJ_per_mol": -48.5, "centre": "Ge2", "centre's_charge": 1.77, "centre's_neighbours": [{"atoms": "Ge2–O5", "group": "O(Si), which leaves", "length_ang": 1.861, "bond_order": 0.57, "charge": -0.99, "hydrogen_bonds_accepted": 1}, {"atoms": "Ge2–O1", "group": "OH", "length_ang": 1.798, "bond_order": 0.74, "charge": -0.86, "hydrogen_bonds_accepted": 0, "angle_from_the_leaving_atom": 91}, {"atoms": "Ge2–O3", "group": "OH", "length_ang": 1.846, "bond_order": 0.61, "charge": -0.77, "hydrogen_bonds_accepted": 1, "angle_from_the_leaving_atom": 93}, {"atoms": "Ge2–O4", "group": "OH", "length_ang": 1.81, "bond_order": 0.71, "charge": -0.85, "hydrogen_bonds_accepted": 1, "angle_from_the_leaving_atom": 90}, {"atoms": "Ge2–F7", "group": "F", "length_ang": 1.87, "bond_order": 0.48, "charge": -0.65, "hydrogen_bonds_accepted": 0, "angle_from_the_leaving_atom": 179}], "other_changing_bonds": [{"atoms": "O3–H26", "length_ang": 1.239, "bond_order": 0.39}, {"atoms": "O8–H25", "length_ang": 1.564, "bond_order": 0.18}, {"atoms": "O11–H25", "length_ang": 1.026, "bond_order": 0.66}, {"atoms": "O11–H26", "length_ang": 1.182, "bond_order": 0.45}]}, {"point": "intermediate 3", "what": "an adduct", "molecules": "GeSiH₇O₄F + 4 H₂O", "free_energy_at_25_C_kJ_per_mol": {"ωB97M-V": 3.4, "PBE0-D3(BJ)": 8.8, "r²SCAN-D4": -2.6, "LC-ωPBE-D3(BJ)": 9.9, "ωB97M-V in C-PCM": 1.6}, "energy_without_thermal_terms_by_ωB97M-V_kJ_per_mol": -72.0, "centre": "Ge2", "centre's_charge": 1.78, "centre's_neighbours": [{"atoms": "Ge2–O5", "group": "O(Si), which leaves", "length_ang": 1.783, "bond_order": 0.71, "charge": -0.98, "hydrogen_bonds_accepted": 0}, {"atoms": "Ge2–O1", "group": "OH", "length_ang": 1.812, "bond_order": 0.68, "charge": -0.81, "hydrogen_bonds_accepted": 2, "angle_from_the_leaving_atom": 117}, {"atoms": "Ge2–O3", "group": "OH", "length_ang": 1.787, "bond_order": 0.76, "charge": -0.87, "hydrogen_bonds_accepted": 0, "angle_from_the_leaving_atom": 122}, {"atoms": "Ge2–O4", "group": "OH₂", "length_ang": 1.953, "bond_order": 0.45, "charge": -0.71, "hydrogen_bonds_accepted": 0, "angle_from_the_leaving_atom": 87}, {"atoms": "Ge2–F7", "group": "F", "length_ang": 1.855, "bond_order": 0.49, "charge": -0.63, "hydrogen_bonds_accepted": 0, "angle_from_the_leaving_atom": 92}]}, {"point": "saddle 5", "what": "Between the two ends of its descents, H18 moves from O8 to O5, H20 moves from O10 to O8 and H23 moves from O3 to O10.", "unstable_mode_per_cm": "560i", "that_mode_mostly_changes": ["O10–H20", "O8–H20"], "free_energy_at_25_C_kJ_per_mol": {"ωB97M-V": 38.3, "PBE0-D3(BJ)": 39.0, "r²SCAN-D4": 24.1, "LC-ωPBE-D3(BJ)": 41.2, "ωB97M-V in C-PCM": 51.0}, "energy_without_thermal_terms_by_ωB97M-V_kJ_per_mol": -32.8, "centre": "Ge2", "centre's_charge": 1.76, "centre's_neighbours": [{"atoms": "Ge2–O5", "group": "O(Si), which leaves", "length_ang": 1.924, "bond_order": 0.49, "charge": -0.97, "hydrogen_bonds_accepted": 1}, {"atoms": "Ge2–O1", "group": "OH", "length_ang": 1.803, "bond_order": 0.73, "charge": -0.87, "hydrogen_bonds_accepted": 0, "angle_from_the_leaving_atom": 89}, {"atoms": "Ge2–O3", "group": "OH", "length_ang": 1.81, "bond_order": 0.69, "charge": -0.86, "hydrogen_bonds_accepted": 1, "angle_from_the_leaving_atom": 93}, {"atoms": "Ge2–O4", "group": "OH", "length_ang": 1.803, "bond_order": 0.73, "charge": -0.89, "hydrogen_bonds_accepted": 0, "angle_from_the_leaving_atom": 91}, {"atoms": "Ge2–F7", "group": "F", "length_ang": 1.86, "bond_order": 0.49, "charge": -0.65, "hydrogen_bonds_accepted": 0, "angle_from_the_leaving_atom": 177}], "other_changing_bonds": [{"atoms": "O5–H18", "length_ang": 1.512, "bond_order": 0.19}, {"atoms": "O8–H18", "length_ang": 1.035, "bond_order": 0.64}, {"atoms": "O8–H20", "length_ang": 1.185, "bond_order": 0.44}, {"atoms": "O10–H20", "length_ang": 1.236, "bond_order": 0.4}]}, "intermediate 2", "saddle 3", "the products' complex"], "barrier_at_25_C_kJ_per_mol": {"ωB97M-V": 38.9, "PBE0-D3(BJ)": 39.1, "r²SCAN-D4": 30.4, "LC-ωPBE-D3(BJ)": 44.4, "ωB97M-V in C-PCM": 51.0}}, "net_reaction": {"about": "That bond's reaction with the neutral reagent, between separate molecules in the continuum with no explicit water, each at 1 mol/L but for water, which is pure. Against eight measured equilibria, ωB97M-V's net reactions are 28 kJ/mol (109%) too favourable for the four in which HF replaces a borate's OH, and 6 (47%) off on average for the rest. Against the NBS tables (Wagman et al., J. Phys. Chem. Ref. Data 11, Suppl. 2, 1982), ωB97M-V in SMD hydrates a lone HF 14 kJ/mol (43%) too weakly, and a water 4 kJ/mol (16%) too strongly, which by itself makes the side with HF too high.", "smiles": "F + [OH][Ge]([OH])([OH])[O][SiH3] >> O[SiH3] + [OH][Ge]([OH])([OH])[F]", "free_energy_at_25_C_kJ_per_mol": {"ωB97M-V": -21.6, "PBE0-D3(BJ)": -20.3, "r²SCAN-D4": -24.2, "LC-ωPBE-D3(BJ)": -19.8, "CCSD(T)": -17.1, "ωB97M-V in C-PCM": -17.2}, "energy_without_thermal_terms_by_ωB97M-V_kJ_per_mol": -16.5}, "other_saddles_or_held_points": {"about": "These are the structures' own B3LYP-D4 energies, with no thermal terms, above the reactants' complex. None is on the paths above.", "list": [{"between": ["the reactants' complex", "intermediate 3"], "is_a_saddle": true, "energy_kJ_per_mol": 35.1, "changing_bonds_ang": ["Ge–F 2.35", "F–H 1.32", "O–H 1.08"]}]}, "starts_in_the_search": 9522, "series": ["Ge–OSiH₃, with OH or F on the centre, in which what changes is the number of F groups on the centre", "Ge(OH)₃–OSiH₃ with each etchant"], "structures_ang": {"the separate cluster": ["O 1.865 -1.162 -1.121", "Ge 0.266 -0.451 -0.840", "O -0.191 0.815 -1.991", "O -1.086 -1.580 -1.021", "O 0.420 0.152 0.808", "Si -0.483 0.978 1.921", "H 1.944 -1.561 -2.004", "H 0.478 1.516 -2.065", "H -0.996 -2.368 -0.460", "H -0.630 2.396 1.510", "H 0.240 0.899 3.210", "H -1.827 0.366 2.054"], "the reactants' complex": ["O 0.196 -0.015 -2.515", "Ge 0.103 -0.474 -0.819", "O -1.230 0.412 -0.047", "O 1.627 -0.240 0.078", "O -0.146 -2.215 -0.832", "Si -0.732 -3.445 0.098", "F 1.933 2.434 0.600", "O 1.206 -1.196 2.667", "O -1.398 -0.362 2.505", "O 0.096 2.716 -2.923", "O -0.248 2.982 -0.221", "H 0.172 0.963 -2.661", "H -1.341 0.143 0.913", "H -0.750 2.143 -0.069", "H -0.975 -4.596 -0.802", "H 0.259 -3.823 1.135", "H -1.998 -3.044 0.758", "H 1.813 0.713 0.252", "H 1.459 -0.918 1.757", "H 1.313 -2.160 2.672", "H -0.487 -0.729 2.638", "H -1.992 -1.123 2.585", "H 0.907 3.098 -3.299", "H -0.618 3.005 -3.514", "H 0.987 2.709 0.249", "H -0.154 3.020 -1.206"], "saddle 1": ["O 0.968 2.719 -0.755", "Ge 0.034 1.215 -0.860", "O 0.942 -0.294 -0.610", "O -1.502 1.225 0.051", "O -0.440 1.126 -2.565", "Si -0.167 1.989 -3.945", "F 1.024 1.330 1.559", "O -0.294 -2.631 0.213", "O 0.145 -0.330 2.999", "O 1.339 -2.609 2.432", "O -2.010 -0.954 1.665", "H 1.312 2.790 0.155", "H 1.419 -0.208 0.236", "H -2.235 1.540 -0.504", "H 1.285 2.054 -4.246", "H -0.695 3.369 -3.812", "H -0.873 1.290 -5.043", "H 0.573 0.467 2.342", "H 0.098 -1.861 -0.260", "H -0.416 -3.325 -0.452", "H 0.696 -1.163 2.856", "H -0.751 -0.563 2.580", "H 2.268 -2.550 2.162", "H 0.833 -2.766 1.599", "H -1.956 -0.181 1.057", "H -1.598 -1.681 1.148"], "intermediate 1": ["O 1.623 2.458 -0.212", "Ge 0.667 0.974 0.117", "O 1.452 -0.666 -0.036", "O -1.020 1.055 0.764", "O 0.074 0.884 -1.653", "Si 0.554 1.704 -2.995", "F 1.257 1.013 1.921", "O -0.479 -2.417 -0.107", "O 0.664 -1.081 3.540", "O -1.622 -1.193 -2.040", "O -1.545 -1.403 1.951", "H 2.089 2.746 0.589", "H 1.977 -0.856 0.759", "H -1.640 1.145 0.022", "H 2.016 1.581 -3.228", "H 0.205 3.146 -2.921", "H -0.162 1.107 -4.151", "H 0.926 -0.278 3.035", "H 0.363 -1.848 -0.111", "H -1.023 -2.025 -0.888", "H 0.516 -0.775 4.447", "H -0.821 -1.400 2.627", "H -2.531 -0.916 -1.848", "H -1.067 -0.375 -1.940", "H -1.510 -0.483 1.594", "H -0.964 -2.096 0.764"], "saddle 2": ["O 1.682 2.460 -0.363", "Ge 0.785 1.008 0.174", "O 1.505 -0.624 0.039", "O -0.909 1.177 0.761", "O 0.170 0.814 -1.675", "Si 0.493 1.788 -2.999", "F 1.383 1.203 1.935", "O -1.133 -2.710 0.069", "O 0.856 -0.816 3.704", "O -1.189 -1.155 -2.008", "O -1.491 -1.134 2.224", "H 2.142 2.880 0.382", "H 1.886 -0.898 0.889", "H -1.526 1.219 0.012", "H 1.941 1.803 -3.297", "H -0.004 3.161 -2.768", "H -0.245 1.170 -4.126", "H 1.136 -0.083 3.115", "H -1.275 -2.179 0.902", "H -1.185 -1.755 -1.184", "H 1.531 -1.502 3.589", "H -0.694 -1.154 2.804", "H -2.112 -0.885 -2.148", "H -0.500 -0.149 -1.833", "H -1.397 -0.278 1.748", "H -1.850 -3.363 0.052"], "intermediate 2": ["O 1.746 2.433 0.275", "Ge 1.063 0.872 0.822", "O 2.047 -0.635 0.745", "O -0.667 0.733 1.237", "O 0.684 0.584 -1.129", "Si 1.086 1.565 -2.438", "F 1.499 1.169 2.583", "O 0.257 -2.809 0.548", "O -2.668 0.300 -0.652", "O -0.708 -1.413 -1.540", "O -1.390 -1.641 2.461", "H 2.120 2.928 1.022", "H 2.501 -0.767 1.594", "H -1.282 0.651 0.472", "H 2.551 1.733 -2.513", "H 0.404 2.870 -2.334", "H 0.594 0.831 -3.627", "H -3.506 0.091 -0.211", "H 0.990 -2.158 0.619", "H -0.440 -2.026 -0.799", "H -2.888 0.981 -1.308", "H -1.058 -1.683 3.370", "H -1.566 -1.017 -1.266", "H 0.109 -0.306 -1.336", "H -1.128 -0.749 2.131", "H -0.350 -2.535 1.276"], "saddle 3": ["O 2.874 0.642 0.030", "Ge 1.633 1.247 1.139", "O 0.706 -0.059 1.859", "O 0.807 2.772 0.787", "O 0.168 0.769 -0.970", "Si 0.826 0.203 -2.384", "F 2.563 1.831 2.540", "O -2.324 0.130 -0.286", "O -1.530 -2.400 -0.981", "O -1.960 0.382 2.366", "O 0.714 -2.348 0.557", "H 3.461 1.348 -0.287", "H 0.712 -0.913 1.322", "H 0.278 2.642 -0.020", "H 1.817 1.197 -2.854", "H -0.252 0.055 -3.394", "H 1.488 -1.109 -2.196", "H -0.780 0.545 -0.751", "H -3.061 0.645 -0.647", "H -2.325 0.275 0.699", "H -2.162 -3.081 -0.705", "H -1.954 -1.540 -0.748", "H -0.982 0.276 2.275", "H -2.087 1.275 2.721", "H 1.465 -2.379 -0.055", "H -0.091 -2.404 -0.021"], "the products' complex": ["O 1.512 2.004 -0.776", "Ge 1.481 1.326 0.846", "O 1.874 -0.383 0.960", "O 0.008 1.809 1.692", "O 0.579 0.014 -2.354", "Si 1.532 -1.288 -2.741", "F 2.816 2.148 1.651", "O -1.706 -0.404 -1.069", "O -0.966 -0.190 3.156", "O -2.186 2.003 0.018", "O -0.460 -1.746 0.943", "H 1.183 1.332 -1.431", "H 1.056 -0.952 0.935", "H -0.321 1.098 2.321", "H 2.936 -0.818 -2.705", "H 1.214 -1.784 -4.103", "H 1.332 -2.391 -1.770", "H -0.316 -0.158 -1.943", "H -1.984 0.475 -0.690", "H -2.471 -0.750 -1.553", "H -0.400 -0.464 3.894", "H -0.835 -0.878 2.461", "H -1.425 2.017 0.646", "H -2.976 2.054 0.577", "H -0.983 -1.365 0.193", "H -0.495 -2.709 0.842"], "saddle 4": ["O 2.072 -2.137 -0.869", "Ge 1.243 -0.988 0.238", "O -0.501 -1.338 0.731", "O 2.033 0.439 1.023", "O 0.715 0.075 -1.195", "Si 0.855 -0.154 -2.816", "F 1.750 -2.033 1.704", "O -0.076 1.970 2.072", "O -1.119 1.952 -0.489", "O -2.523 -0.413 -0.750", "O -1.117 -0.268 2.809", "H 2.461 -2.868 -0.365", "H -1.192 -1.023 0.076", "H 2.494 0.143 1.825", "H 0.213 -1.417 -3.262", "H 0.160 0.983 -3.472", "H 2.272 -0.157 -3.261", "H -0.372 1.371 -0.783", "H 0.765 1.556 1.767", "H -0.547 2.138 1.223", "H -1.109 2.720 -1.079", "H -2.084 -0.216 2.896", "H -2.547 -0.696 -1.677", "H -2.227 0.525 -0.775", "H -0.778 0.681 2.612", "H -0.845 -0.847 1.816"], "intermediate 3": ["O 0.361 -1.002 0.828", "Ge 0.669 0.777 0.685", "O 2.306 1.395 0.321", "O 0.410 0.677 -1.248", "O -0.762 1.839 0.739", "Si -1.620 2.452 2.011", "F 0.934 0.909 2.516", "O -1.973 -0.014 -2.028", "O 2.055 -0.826 -2.590", "O 1.751 -2.797 -0.759", "O -2.175 -1.794 0.004", "H 0.458 -1.273 1.757", "H 2.788 1.561 1.147", "H 1.073 0.116 -1.773", "H -2.095 1.375 2.914", "H -0.821 3.429 2.790", "H -2.792 3.145 1.423", "H 2.957 -0.470 -2.593", "H -2.802 -1.562 0.705", "H -2.610 0.712 -1.940", "H 2.080 -1.611 -1.983", "H -1.290 -1.547 0.361", "H 1.276 -2.195 -0.139", "H 2.546 -3.075 -0.280", "H -2.199 -0.657 -1.306", "H -0.525 0.435 -1.559"], "saddle 5": ["O 2.925 1.035 0.114", "Ge 1.341 1.150 0.968", "O 0.670 -0.299 1.820", "O 0.380 2.670 1.087", "O 0.463 0.700 -0.684", "Si 1.088 0.293 -2.152", "F 2.205 1.662 2.534", "O -2.027 0.399 -0.271", "O -1.837 -2.312 -1.198", "O -1.910 0.021 2.109", "O 0.445 -2.554 0.330", "H 3.646 1.235 0.731", "H 0.594 -1.085 1.214", "H -0.205 2.740 0.316", "H 1.856 1.408 -2.759", "H -0.061 -0.022 -3.039", "H 1.963 -0.905 -2.076", "H -1.032 0.570 -0.495", "H -2.540 1.179 -0.541", "H -2.055 0.260 0.905", "H -2.078 -1.382 -1.018", "H -1.655 -2.340 -2.150", "H -0.905 -0.093 2.161", "H -2.128 0.814 2.628", "H -0.345 -2.496 -0.262", "H 1.201 -2.648 -0.270"]}, "run_times": ["search by a learned potential (OrbMol-v2) plus a model of solvation (26 atoms): 747 s on 32 vCPUs (AMD EPYC).", "convergence of saddles, with the descents to their ends, by B3LYP-D4 in C-PCM water, in PySCF, 7 runs (26 atoms): 358 to 790 s each on 8 vCPUs (AMD EPYC, Intel Xeon).", "relaxation of the lowest candidates by B3LYP-D4 in C-PCM water, in PySCF, 6 runs (26 atoms): 249 to 449 s each on 8 vCPUs (AMD EPYC, Intel Xeon).", "vibrations by B3LYP-D4 in C-PCM water, in PySCF, 11 runs (26 atoms): 780 to 1,426 s each on 16 vCPUs (AMD EPYC, Intel Xeon).", "def2-TZVPD single points in PySCF, in four functionals in SMD water, and in ωB97M-V also in C-PCM and a vacuum, 19 runs (2 to 26 atoms): 11 to 1,443 s each on 4 vCPUs (AMD EPYC, Intel Xeon).", "search by a learned potential (OrbMol-v2) plus a model of solvation, 2 runs (12 to 14 atoms): 72 to 386 s each on 16 vCPUs (AMD EPYC).", "relaxation of the lowest candidates by B3LYP-D4 in C-PCM water, in PySCF, 5 runs (2 to 14 atoms): 12 to 307 s each on 4 vCPUs (AMD EPYC, Intel Xeon).", "vibrations by B3LYP-D4 in C-PCM water, in PySCF, 5 runs (2 to 14 atoms): 7 to 275 s each on 4 vCPUs (AMD EPYC).", "search by a learned potential (OrbMol-v2) plus a model of solvation, 3 runs (2 to 8 atoms): 11 to 182 s each on 4 vCPUs (AMD EPYC)."]}